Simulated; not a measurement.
{"formula": "ZnC2O4·2H2O", "space_group": "C2/c", "property": "Raman spectrum", "method": {"name": "harmonic modes at Γ, from force constants by displacements in r²SCAN+rVV10, and Born charges and Raman tensors by perturbation theory in r²SCAN, with Placzek's formula for a powder's areas at 532 nm and 300 K, off resonance", "program": "The DFT code, with our own scripts for the modes, their symmetries and their areas", "known_error": "In our tests on 40 insulators, half of 110 measured Raman lines were met within 1.4%, and nine in ten within 7%; the line of largest area was the one that is measured strongest in 8 of 10 crystals (whose spectra we took from memory), and no efficiency was set against a measured one."}, "notes": ["Strongest means of largest area. Widths aren't calculated, and a narrow line may stand taller.", "Only a few kinds of bond are examined in naming a mode's motion, so it may also stretch others.", "The remaining notes are on the crystal's structure and ground state.", "The gap in r²SCAN+rVV10 is typically 20 to 30% too narrow, by our tests."], "caution": "The crystal's structure or ground state is in some doubt; see the notes after the results.", "structure": {"cell": {"a": 11.032, "b": 5.413, "c": 9.4, "beta": 124.39}, "sites": [["Zn", "4e", 0, 0.0595, 0.25], ["H", "8f", 0.1687, 0.1533, 0.1446], ["H", "8f", 0.2309, 0.378, 0.6525], ["C", "8f", 0.0511, 0.4388, 0.8502], ["O", "8f", 0.0886, 0.2325, 0.9233], ["O", "8f", 0.0884, 0.3548, 0.4242], ["O", "8f", 0.1854, 0.052, 0.2404]], "relaxed_in": "r²SCAN+rVV10", "starting_structure": "a measured one from the Crystallography Open Database"}, "values": {"lines_allowed_by_symmetry": 39, "strongest_line_cm-1": 3446, "strongest_line_percent_of_area": 32, "strongest_line_efficiency_1e-9_per_cm_per_sr": 110, "total_efficiency_1e-9_per_cm_per_sr": 340, "lines": [{"frequency_cm-1": 64, "symmetry": "Ag", "area_percent_of_strongest": 3, "kinetic_energy_and_motion": "Zn 46%, O 39%"}, {"frequency_cm-1": 81, "symmetry": "Bg", "area_percent_of_strongest": 1, "kinetic_energy_and_motion": "Zn 59%, O 33%"}, {"frequency_cm-1": 95, "symmetry": "Bg", "area_percent_of_strongest": "<1", "kinetic_energy_and_motion": "Zn 53%, O 34%"}, {"frequency_cm-1": 148, "symmetry": "Ag", "area_percent_of_strongest": 6, "kinetic_energy_and_motion": "O 88%; turns C₂O₄ groups"}, {"frequency_cm-1": 157, "symmetry": "Bg", "area_percent_of_strongest": 17, "kinetic_energy_and_motion": "O 77%"}, {"frequency_cm-1": 162, "symmetry": "Ag", "area_percent_of_strongest": 2, "kinetic_energy_and_motion": "O 91%; shifts H₂O groups"}, {"frequency_cm-1": 183, "symmetry": "Bg", "area_percent_of_strongest": 1, "kinetic_energy_and_motion": "O 50%, Zn 34%"}, {"frequency_cm-1": 194, "symmetry": "Ag", "area_percent_of_strongest": 3, "kinetic_energy_and_motion": "O 96%; bends C₂O₄ groups"}, {"frequency_cm-1": 200, "symmetry": "Bg", "area_percent_of_strongest": 7, "kinetic_energy_and_motion": "O 73%, C 16%"}, {"frequency_cm-1": 219, "symmetry": "Ag", "area_percent_of_strongest": 16, "kinetic_energy_and_motion": "O 80%"}, {"frequency_cm-1": 235, "symmetry": "Bg", "area_percent_of_strongest": 4, "kinetic_energy_and_motion": "O 84%; turns C₂O₄ groups"}, {"frequency_cm-1": 249, "symmetry": "Bg", "area_percent_of_strongest": 3, "kinetic_energy_and_motion": "O 80%; shifts H₂O groups"}, {"frequency_cm-1": 263, "symmetry": "Bg", "area_percent_of_strongest": 4, "kinetic_energy_and_motion": "O 90%; shifts H₂O groups"}, {"frequency_cm-1": 277, "symmetry": "Ag", "area_percent_of_strongest": 4, "kinetic_energy_and_motion": "O 53%, Zn 36%; stretches Zn–O"}, {"frequency_cm-1": 296, "symmetry": "Ag", "area_percent_of_strongest": 9, "kinetic_energy_and_motion": "O 80%; shifts H₂O groups"}, {"frequency_cm-1": 338, "symmetry": "Bg", "area_percent_of_strongest": "<1", "kinetic_energy_and_motion": "O 74%, Zn 20%; shifts H₂O groups"}, {"frequency_cm-1": 449, "symmetry": "Ag", "area_percent_of_strongest": "<1", "kinetic_energy_and_motion": "O 95%; bends C₂O₄ groups"}, {"frequency_cm-1": 479, "symmetry": "Bg", "area_percent_of_strongest": "<1", "kinetic_energy_and_motion": "C 62%, O 30%; bends C₂O₄ groups"}, {"frequency_cm-1": 507, "symmetry": "Bg", "area_percent_of_strongest": 2, "kinetic_energy_and_motion": "H 80%; turns H₂O groups"}, {"frequency_cm-1": 537, "symmetry": "Ag", "area_percent_of_strongest": 23, "kinetic_energy_and_motion": "O 86%; bends C₂O₄ groups"}, {"frequency_cm-1": 595, "symmetry": "Ag", "area_percent_of_strongest": 3, "kinetic_energy_and_motion": "H 83%; turns H₂O groups"}, {"frequency_cm-1": 605, "symmetry": "Bg", "area_percent_of_strongest": 5, "kinetic_energy_and_motion": "O 84%, C 16%; bends C₂O₄ groups"}, {"frequency_cm-1": 752, "symmetry": "Ag", "area_percent_of_strongest": 2, "kinetic_energy_and_motion": "H 94%; turns H₂O groups"}, {"frequency_cm-1": 799, "symmetry": "Bg", "area_percent_of_strongest": "<1", "kinetic_energy_and_motion": "O 57%, H 26%, C 16%; bends C₂O₄ groups"}, {"frequency_cm-1": 842, "symmetry": "Ag", "area_percent_of_strongest": 1, "kinetic_energy_and_motion": "C 81%; bends C₂O₄ groups"}, {"frequency_cm-1": 853, "symmetry": "Bg", "area_percent_of_strongest": "<1", "kinetic_energy_and_motion": "H 77%, O 19%; turns H₂O groups"}, {"frequency_cm-1": 872, "symmetry": "Bg", "area_percent_of_strongest": "<1", "kinetic_energy_and_motion": "H 89%; turns H₂O groups"}, {"frequency_cm-1": 886, "symmetry": "Ag", "area_percent_of_strongest": 1, "kinetic_energy_and_motion": "H 63%, O 23%; turns H₂O groups"}, {"frequency_cm-1": 925, "symmetry": "Ag", "area_percent_of_strongest": 5, "kinetic_energy_and_motion": "O 55%, H 27%, C 18%"}, {"frequency_cm-1": 1365, "symmetry": "Bg", "area_percent_of_strongest": "<1", "kinetic_energy_and_motion": "O 54%, C 45%; stretches C–O symmetrically"}, {"frequency_cm-1": 1462, "symmetry": "Ag", "area_percent_of_strongest": 54, "kinetic_energy_and_motion": "C 62%, O 37%; stretches C–O symmetrically"}, {"frequency_cm-1": 1570, "symmetry": "Bg", "area_percent_of_strongest": 2, "kinetic_energy_and_motion": "H 77%; bends H₂O groups"}, {"frequency_cm-1": 1596, "symmetry": "Ag", "area_percent_of_strongest": 3, "kinetic_energy_and_motion": "H 89%; bends H₂O groups"}, {"frequency_cm-1": 1633, "symmetry": "Ag", "area_percent_of_strongest": "<1", "kinetic_energy_and_motion": "C 67%, O 28%; stretches C–O antisymmetrically"}, {"frequency_cm-1": 1656, "symmetry": "Bg", "area_percent_of_strongest": 1, "kinetic_energy_and_motion": "C 63%, O 20%, H 17%; stretches C–O antisymmetrically"}, {"frequency_cm-1": 3445, "symmetry": "Bg", "area_percent_of_strongest": 6, "kinetic_energy_and_motion": "H 96%; stretches O–H symmetrically"}, {"frequency_cm-1": 3446, "symmetry": "Ag", "area_percent_of_strongest": 100, "kinetic_energy_and_motion": "H 96%; stretches O–H symmetrically"}, {"frequency_cm-1": 3484, "symmetry": "Ag", "area_percent_of_strongest": 11, "kinetic_energy_and_motion": "H 92%; stretches O–H antisymmetrically"}, {"frequency_cm-1": 3501, "symmetry": "Bg", "area_percent_of_strongest": 8, "kinetic_energy_and_motion": "H 92%; stretches O–H antisymmetrically"}], "optical_modes_by_where_symmetry_allows_them": {"Raman": "19Ag + 20Bg", "infrared": "18Au + 18Bu"}, "mean_electronic_permittivity": 2.59}, "ground_state": {"method": "r²SCAN+rVV10", "program": "dft", "energy_above_hull_meV_per_atom": 36, "magnetic_order": "none"}, "notes_on_the_results": {"notes": ["In the vibration at 3446 cm⁻¹, with the largest move of an atom taken as 0.1 Å, the first-order changes of length include +0.07 to +0.10 Å for O–H (0.98 Å long).", "For the three strongest lines, the sites with at least 15% of the kinetic energy are: H2 (63%) and H1 (33%) in the Ag line at 3446 cm⁻¹; C (62%), O2 (20%) and O1 (18%) in the Ag line at 1462 cm⁻¹; O1 (45%) and O2 (37%) in the Ag line at 537 cm⁻¹. An element's sites are numbered in the structure's order.", "A separate calculation of its harmonic spectrum, by frozen waves, found no imaginary mode at its own wavevectors.", "The remaining notes are on the crystal's structure and ground state.", "Its volume ends 7% smaller and its cell's a ends 6% shorter than in the measured structure from which it began. The calculation leaves out thermal and zero-point expansion."]}, "run_times": {"this_property": ["r²SCAN+rVV10 finite-difference Γ-point phonons with their ground state (26 atoms, 48 k-points): 4.5 min on 16 vCPUs (Intel Xeon).", "r²SCAN DFPT permittivity and Born charges with their ground state (26 atoms, 48 k-points, further k-points of its own for the field's response): 16 s on 16 vCPUs (AMD EPYC).", "r²SCAN DFPT Raman tensors and χ⁽²⁾ with their ground state (26 atoms, 18 k-points, 48-point k-mesh for the density and further k-points of its own for the field's response): 55 s on 16 vCPUs (Intel Xeon).", "Together these used 91 vCPU-minutes."]}}